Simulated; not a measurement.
{"formula": "MgGeO3", "space_group": "R-3", "property": "electronic permittivity and Born charges", "method": {"name": "HSE06 perturbation theory, with the ions held, on the structure from r²SCAN", "program": "dft", "known_error": "In our tests of HSE06 on 19 crystals without moments, the electronic permittivity was typically 2% from the measured one, and at worst 35% too low."}, "notes": ["The indices and the reflectance, at normal incidence, hold well below the gap and above the vibrations, and the polarisability is by Clausius and Mossotti's relation. A single permittivity is a mean over directions, and the single index and the reflectance follow from the mean electronic permittivity. The principal indices are listed lowest first, and the birefringence is their spread.", "Tensors have x along a and y in the plane of a and b, and a Born tensor is that of the atom at its site's listed position, with a row for each direction of the field.", "The structure's stability wasn't tested in HSE06.", "The remaining notes are on the crystal's structure and ground state.", "The measured crystal that matches it was made under high pressure, and may be only metastable at normal pressure.", "A real form can lie above another if it is made at high pressure or temperature. DFT can also misrank two forms, as r²SCAN puts rutile above anatase, and hcp Co above bcc.", "The gap in r²SCAN is typically 20 to 30% too narrow, by our tests."], "caution": "The crystal's structure or ground state is in some doubt; see the notes after the results.", "structure": {"cell": {"a": 4.943, "c": 13.749}, "sites": [["Mg", "6c", 0, 0, 0.1415], ["Ge", "6c", 0, 0, 0.3463], ["O", "18f", 0.0175, 0.3759, 0.9227]], "relaxed_in": "r²SCAN", "starting_structure": "a measured one from the Crystallography Open Database"}, "values": {"electronic_permittivity": 3.3, "refractive_index": 1.82, "principal_refractive_indices": [1.766, 1.842, 1.842], "birefringence": 0.076, "reflectance_below_the_gap": 0.084, "electronic_polarisability_Å3_per_formula_unit": 5.02, "electronic_permittivity_tensor": [[3.39, 0, 0], [0, 3.39, 0], [0, 0, 3.12]], "born_charges_e": [{"site": "Mg", "mean": 2.19, "tensor": [[2.07, 0.06, 0], [-0.06, 2.07, 0], [0, 0, 2.43]]}, {"site": "Ge", "mean": 3.79, "tensor": [[4.13, -0.01, 0], [0.01, 4.13, 0], [0, 0, 3.11]]}, {"site": "O", "mean": -1.99, "tensor": [[-2.2, -0.31, 0.16], [-0.27, -1.93, -0.18], [0.27, -0.22, -1.85]]}]}, "measured": ["Measured on MgGeO3 (phase not stated): refractive index 1.741 (at 589 nm, least principal value).", "Measured on MgGeO3 (phase not stated): refractive index 1.755 (at 589 nm, middle principal value)."], "ground_state": {"method": "r²SCAN", "program": "dft", "energy_above_hull_meV_per_atom": 9, "magnetic_order": "none"}, "notes_on_the_results": {"notes": ["The remaining notes are on the crystal's structure and ground state.", "The crystal lies 9 meV per atom above another structure of this formula, a measured one (COD 9000963) in space group C2/c."]}, "run_times": {"this_property": ["HSE06 single point (10 atoms, 3×3×3 k-mesh): 6 s on 16 vCPUs (AMD EPYC).", "HSE06 DFPT permittivity and Born charges with their ground state (10 atoms, 3×3×3 k-mesh, 4×4×4 k-mesh for the field's response in a reduced basis, 3×3×3 k-mesh for the exact exchange in that response): 3.2 min on 16 vCPUs (AMD EPYC).", "Together these used 53 vCPU-minutes."]}}